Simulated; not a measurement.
{"step": "AlH(N(CH3)2)2* → AlH(N(CH3)2)* + N(CH3)2*", "face": "Al₃Ta(110)", "about": "Part of a network of reactions for the thermal atomic layer deposition of Al3Ta on itself. The slab was cut from the crystal at rev-vdW-DF2's lattice (a = 3.846, c = 8.550 Å), and is 8.1 Å thick, with its lowest 57% of atoms held and Al outermost. In rev-vdW-DF2 it had the lowest surface energy of 23 endings of 9 low-index faces that aren't polar, each in its smallest cell, at chemical potentials midway between those of the film's equilibria with its two neighbouring solids. In rev-vdW-DF2's tests of this slab with Cl, CO and an adatom, a finer k-mesh than the energies' moved an energy of adsorption by up to 0.01 eV (0.7%), a wider cell (where the site was the same) by 0.01 eV (0.6%), and more held layers by 0.04 eV (2.3%), where the percentages are of those energies' mean size.", "method": "Plane-wave PAW DFT in our DFT code. rev-vdW-DF2 made the structures and vibrations, from starts that learned potentials proposed, and r²SCAN+rVV10, optB88-vdW and RPBE are single points on those structures. optB88-vdW is close kin to rev-vdW-DF2, so their agreement shows little, and RPBE has no dispersion, so it binds large fragments too weakly. A star marks what is adsorbed. Each fragment is alone in its cell on a clean face, where a film that grows is crowded and rough. Energies are electronic, with no zero-point energy unless they say so. The slab is Al66Ta18, with its lowest 48 atoms held, in a cell of 1.40 nm² by 25 Å, with a dipole correction. Its k-mesh is 2×2 shifted for structures and 3×3 for energies, which are extrapolated from a Gaussian smearing of 0.2 eV. Each energy had a search for lower electronic states. rev-vdW-DF2's also tested for a magnet, and the other methods have spin only where it found one. Wavenumbers are with the slab held still, so by the reduced mass the stretch of a bond to one of its atoms is too low, by up to about half where that atom is much the lighter. Reactants and products are each at their lowest found, and apart, from runs that aren't among those timed here. Free molecules and solids were relaxed in rev-vdW-DF2 too, in cells and meshes of their own, and each method has one cutoff for them and the slab. Atoms count as bonded within 1.22 times the sum of their covalent radii plus 0.1 Å, and hollows of different stacking aren't told apart.", "search": "The learned potential PET-MAD began 18 scans and 40 guesses with the bonds half made, and refined the lowest, which it also tried at 24 other places. Another learned potential climbed from 32 copies of the lowest tops. DFT tried 2 of the lowest paths, and a lower one may exist. Moves between sites and conformers are taken to be faster than the step. One calculator jumped between all these structures, which is the likely cause of any warning on its trajectory's energy.", "known_errors": ["Against 15 barriers of small molecules on Ru, Rh, Ir and NiAl, derived from measurements (three are those of functionals that match molecular beams, one of them RPBE), the mean absolute error was 0.41 eV (46% of the mean size) in rev-vdW-DF2, 0.50 (55%) in r²SCAN+rVV10, 0.35 (39%) in optB88-vdW and 0.16 (18%) in RPBE. On average rev-vdW-DF2 put the 7 from the gas 0.56 eV (77%) too low, the 5 splittings on the surface 0.29 eV (31%) too low and the 3 recombinations 0.28 eV (22%) too high. In rev-vdW-DF2, 29 differences between them of over 0.2 eV (0.87 on average) were 58% off, and 86% had the right sign. So rev-vdW-DF2 missed our pass mark (0.2 eV and 25%, with differences under 50% off and 85% right in sign). RPBE met it. Trends between faces are barely tested. No measured case had a halogen, a precursor or a large ligand, or was on Mo or a silicide.", "In all 26 whole reactions that were checked against tabulated enthalpies (of metal halides, carbonyls and RuO₄), all four methods put the way from the gaseous precursor to the film too far uphill, by a mean 1.6 to 1.9 eV a molecule (47% to 57% of the mean size). Their spread doesn't show this error, and how it's shared among the steps is unknown.", "A random 162 steps were searched again on PET-MAD alone, about three times as hard and from another seed. In rev-vdW-DF2 its top was over 0.1 eV lower (about 14% of a typical barrier) in 24, and that much higher in 11. Only 10 of the lower ones were converged saddles that lead to the products, and those were at most 0.5 eV lower.", "As a test of the program alone, VASP made r²SCAN+rVV10 single points on the same structures for 1099 steps of smaller fragments without spin. Its barriers differed from our DFT code's by a mean 0.004 eV (0.6% of their mean size), and by at most 0.03."], "outcome": "The top is a saddle that was converged on DFT's forces, with a negative curvature along its mode. DFT relaxations from its two sides gave the structures before and after it. Those could stop at 0.05 eV/Å, so either may be a shelf and no true minimum.", "top_above_the_reactants_eV": {"rev-vdW-DF2": 1.05, "r²SCAN+rVV10": 1.14, "optB88-vdW": 1.04, "RPBE": 1.15, "range": "0.11 eV, 10% of their mean size (0.10 eV without RPBE)"}, "top_above_the_free_molecule_eV": {"rev-vdW-DF2": -1.99, "r²SCAN+rVV10": -2.16, "optB88-vdW": -1.97, "RPBE": -0.56, "range": "1.60 eV, 96% of their mean size (0.19 eV without RPBE)", "signs": "agree"}, "reaction_energy_eV": {"rev-vdW-DF2": 0.51, "r²SCAN+rVV10": 0.6, "optB88-vdW": 0.51, "RPBE": 0.45, "range": "0.15 eV, 29% of their mean size (0.09 eV without RPBE)", "signs": "agree"}, "rates": {"about": "By transition-state theory, at kT/h over the highest in free energy of the top and the two sides, with no tunnelling, diffusion or count of equivalent paths. Where two fragments meet, a constant is per site, and is to be multiplied by both coverages. The adsorbate's atoms vibrate harmonically on a rigid slab, with imaginary modes and those under 50 cm⁻¹ raised to that, which understates the entropy of what is loosely bound.", "°C": [200, 300, 400], "forward": {"rev-vdW-DF2_zero_point_change_to_the_top_eV": -0.04, "rev-vdW-DF2_prefactor_over_the_top_at_300_°C_per_s": "9.3e+12", "log10_rate_constant_per_s": {"rev-vdW-DF2": [2.2, 4.2, 5.5], "r²SCAN+rVV10": [1.2, 3.3, 4.8], "optB88-vdW": [2.3, 4.2, 5.6], "RPBE": [1.2, 3.3, 4.8], "range": [1.1, 0.9, 0.8], "range_without_RPBE": [1.1, 0.9, 0.8]}}, "backward": {"rev-vdW-DF2_zero_point_change_to_the_top_eV": 0.0, "rev-vdW-DF2_prefactor_over_the_top_at_300_°C_per_s": "1.7e+12", "log10_rate_constant_per_s": {"rev-vdW-DF2": [6.5, 7.5, 8.2], "r²SCAN+rVV10": [6.5, 7.5, 8.2], "optB88-vdW": [6.6, 7.6, 8.3], "RPBE": [4.8, 6.1, 7.0], "range": [1.8, 1.5, 1.3], "range_without_RPBE": [0.1, 0.1, 0.1]}}, "from_the_gas": {"about": "Of an ideal gas that is trapped at every collision, and then either leaves or takes this step, on 15 sites a nm².", "collisions_per_site_and_s_at_10_Pa": [7500.0, 6800.0, 6300.0], "log10_chance_per_collision": {"rev-vdW-DF2": [0.0, 0.0, 0.0], "r²SCAN+rVV10": [0.0, 0.0, 0.0], "optB88-vdW": [0.0, 0.0, 0.0], "RPBE": [-1.3, -2.1, -2.7], "range": [1.3, 2.1, 2.7], "range_without_RPBE": [0.0, 0.0, 0.0]}}}, "in_rev-vdW-DF2": {"apart": {"AlH(N(CH3)2)2*": "Al to 3 Al and 1 Ta; N to 1 Al (×2); H to 1 Al", "AlH(N(CH3)2)*": "Al to 4 Al and 1 Ta; N to 1 Al", "N(CH3)2*": "N to 2 Al"}, "along_the_path": {"before": {"eV_against_the_top_on_the_structures_mesh": -0.58, "parting_Al1–N6_Å": 1.98, "bonded": "Al to 2 Al and 1 Ta; N to 1 Al (×2)"}, "top": {"eV_against_the_top_on_the_structures_mesh": 0.0, "parting_Al1–N6_Å": 2.74, "bonded": "Al to 2 Al and 1 Ta; N to 1 Al (×2)"}, "after": {"eV_against_the_top_on_the_structures_mesh": -0.44, "parting_Al1–N6_Å": 3.68, "bonded": "Al to 4 Al and 1 Ta; N to 2 Al; N to 1 Al"}}, "at_the_top": {"bonds_to_the_slab_Å": {"Al1–Ta(s)": [2.75], "Al1–Al(s)": [2.76, 2.76], "N6–Al(s)": [1.95], "N15–Al(s)": [1.99]}, "own_bonds_Å": {"C2–N6": 1.47, "N6–C7": 1.47, "Al1–N15": 1.98, "C11–N15": 1.47, "N15–C16": 1.48, "Al1–H20": 1.6}, "bader_charge_e": -1.09, "bader_charges_e": {"Al1": 1.37, "C2": 0.3, "N6": -1.41, "C7": 0.31, "C11": 0.31, "N15": -1.51, "C16": 0.28}, "work_function_eV": {"clean": 4.01, "with_it": 3.62}, "d_band_centre_of_the_bonded_atoms_when_clean_eV": 0.47, "largest_move_of_a_slab_atom_Å": 0.17, "wavenumbers_cm-1": "184i 74 89 100 128 159 176 201 205 230 233 252 262 266 282 292 312 324 426 462 496 539 633 892 897 1025 1027 1070 1071 1098 1104 1116 1136 1204 1208 1382 1384 1405 1407 1411 1414 1424 1433 1437 1441 1449 1457 1791 2860 2869 2871 2896 2917 2922 2932 2946 2963 2970 2985 3017", "structure_Å": "Al1 0.00 0.00 1.54; C2 -2.88 -0.35 2.50; H3 -2.75 0.55 1.88; H4 -3.97 -0.50 2.64; H5 -2.44 -0.14 3.50; N6 -2.26 -1.52 1.87; C7 -2.44 -2.68 2.75; H8 -2.09 -3.60 2.26; H9 -1.91 -2.55 3.71; H10 -3.51 -2.83 2.99; C11 0.94 -2.51 2.92; H12 1.80 -3.19 3.07; H13 0.59 -2.16 3.90; H14 0.14 -3.10 2.44; N15 1.33 -1.38 2.05; C16 2.48 -0.69 2.67; H17 2.22 -0.32 3.68; H18 2.80 0.16 2.05; H19 3.34 -1.38 2.77; H20 -0.29 0.81 2.89; Ta(s) -0.01 0.29 -1.19; Al(s) 1.47 -1.87 0.13; Al(s) -1.48 -1.83 0.11"}}, "notes": ["No barrier was sought between the gas and its adsorbed state."], "run_times": ["a search for a fragment's poses with the learned potential PET-MAD (104 atoms): 729 s on 16 vCPUs (AMD EPYC).", "a search for a step's saddles with the learned potential PET-MAD (104 atoms): 1,130 s on 16 vCPUs (AMD EPYC).", "rev-vdW-DF2 search for a saddle and its ends in our DFT code, with the learned potential PET-MAD choosing the steps (104 atoms): 575 s on 16 vCPUs (AMD EPYC).", "rev-vdW-DF2 relaxation of a slab in our DFT code (84 atoms): 35 s on 16 vCPUs (AMD EPYC).", "rev-vdW-DF2 single point on a slab in our DFT code, with a search for lower electronic states, 3 runs (84 to 104 atoms): 18 to 608 s each on 16 vCPUs (AMD EPYC, Intel Xeon).", "r²SCAN+rVV10 single point on a slab in our DFT code, with a search for lower electronic states, 2 runs (84 to 104 atoms): 126 to 228 s each on 16 vCPUs (AMD EPYC, Intel Xeon).", "optB88-vdW single point on a slab in our DFT code, with a search for lower electronic states, 2 runs (84 to 104 atoms): 29 to 68 s each on 16 vCPUs (AMD EPYC).", "RPBE single point on a slab in our DFT code, with a search for lower electronic states, 2 runs (84 to 104 atoms): 28 to 184 s each on 16 vCPUs (AMD EPYC, Intel Xeon).", "searches for saddles and their ends with a learned potential, and not DFT (104 atoms): 9 s on one shared H100.", "rev-vdW-DF2 force constants of an adsorbate by finite differences in our DFT code, 4 runs (104 atoms): 443 to 1,245 s each on 16 vCPUs (AMD EPYC, Intel Xeon)."]}